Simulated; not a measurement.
{"formula": "Cs2Sc2HfS6", "space_group": "C2/m", "property": "relaxed structure and formation energy", "method": {"name": "r²SCAN+rVV10", "program": "dft"}, "notes": ["A learned potential took the relaxation's first steps, and DFT finished it. No distortion of lower symmetry was looked for, except any that an order of spins or orbitals brings, so the crystal may be unstable against one.", "The values with spin–orbit coupling rest on a further run, with no atom moved. All the others leave it out.", "The hull is built from a list of measured and predicted phases of these elements, in the same method. Most of those were relaxed by a learned potential and then loosely by DFT, which in a few left the potential's cell as it was.", "In our tests the cohesive energies of 22 transition metals missed by 0.4 eV per atom on average, and a compound carries its elements' errors in proportion.", "A label such as S1 counts that element's sites, in the structure's order.", "Our list of phases has no other structure of this formula, so none was compared.", "The gap in r²SCAN+rVV10 is typically 20 to 30% too narrow, by our tests."], "structure": {"cell": {"a": 6.49, "b": 11.24, "c": 8.429, "beta": 105.15}, "sites": [["Cs", "4g", 0, 0.1673, 0], ["Sc", "4h", 0, 0.3331, 0.5], ["Hf", "2c", 0, 0, 0.5], ["S", "4i", 0.2709, 0, 0.3271], ["S", "8j", 0.2239, 0.1635, 0.6734]], "relaxed_in": "r²SCAN+rVV10", "before_relaxation": {"source": "a calculated one from the Alexandria database", "space_group": "C2/m", "cell": {"a": 6.547, "b": 11.335, "c": 8.507, "beta": 105.21}, "sites": [["Cs", "4g", 0, 0.1674, 0], ["Sc", "4h", 0, 0.333, 0.5], ["Hf", "2c", 0, 0, 0.5], ["S", "4i", 0.2703, 0, 0.3286], ["S", "8j", 0.2231, 0.1635, 0.672]]}}, "values": {"formation_energy_eV_per_atom": -2.014, "energy_above_hull_meV_per_atom": 0, "cohesive_energy_eV_per_atom": 5.21, "band_gap_eV": 1.95, "gap_is_direct": false, "least_direct_gap_eV": 2.47, "density_g_per_cm3": 4.07, "volume_Å3_per_atom": 26.97, "magnetic_order": "none", "formation_energy_with_spin_orbit_eV_per_atom": -2.014, "band_gap_with_spin_orbit_eV": 1.91, "least_direct_gap_with_spin_orbit_eV": 2.47, "dimensions_of_bonding": 3, "is_polar": false, "nearest_neighbours_Å": {"Hf–S": 2.55, "Sc–S": 2.59, "Cs–S": 3.42}, "neighbours": {"Cs": "6 S (2 at 3.42, 2 at 3.43 and 2 at 3.44 Å)", "Sc": "6 S (4 at 2.59 and 2 at 2.60 Å) [ScS₆ octahedron, angles 86 to 93°]", "Hf": "6 S (4 at 2.55 and 2 at 2.56 Å) [HfS₆ octahedron]", "S1": "1 Hf at 2.56 Å, 2 Sc at 2.59 Å and 2 Cs at 3.42 Å", "S2": "1 Hf at 2.55 Å, 2 Sc at 2.59 and 2.60 Å and 2 Cs at 3.43 and 3.44 Å"}, "shortest_distances_of_other_pairs_Å": {"Cs–Cs": 3.74, "Sc–Hf": 3.74, "Sc–Sc": 3.74}, "lowest_mixture_of_other_formulas": [{"formula": "CsSc3S5", "space_group": "Pnma", "share_of_atoms": 0.545, "formation_energy_eV_per_atom": -2.177, "structure_is_from": "OQMD"}, {"formula": "Cs2HfS3", "space_group": "Cmcm", "share_of_atoms": 0.364, "formation_energy_eV_per_atom": -1.783, "structure_is_by_analogy": true}, {"formula": "HfS2", "space_group": "P-3m1", "share_of_atoms": 0.091, "formation_energy_eV_per_atom": -1.806, "structure_is_from": "the Materials Project"}], "energy_above_that_mixture_meV_per_atom": -14}, "notes_on_the_results": {"notes": ["Through its 6 S, Sc shares edges with 3 Sc and 3 Hf. Through its 6 S, Hf shares edges with 6 Sc. That count leaves out Cs.", "The formation energy is relative to bcc Cs, hcp Sc (ferromagnetic in r²SCAN+rVV10, unlike the real metal; the moments lower that metal by about 40 meV per Sc atom), hcp Hf and orthorhombic S₈.", "The relaxed crystal is itself among the listed phases, one from Alexandria.", "No moments survive from a start with parallel spins.", "The band gap is indirect, from Γ to the zone-boundary point k = (0, 1, 0). The least direct gap lies at the zone-boundary point k = (0, 1, 0). Here k is in the reciprocal axes of the conventional cell."], "on_the_method": {"known_error": "On compounds with a large volume per atom in our tests, it missed measured formation enthalpies by 0.06 eV per atom and volumes by 1.7% on average. Its competing phases and elements may have used any of our builds. Put on one zero, their energies agreed within 0.13 meV per atom in nine of ten, but about one magnetic run in fifty ended in another state."}}, "run_times": {"relaxation_and_ground_state": ["The learned potential PET-MAD, first guess at the structure, which DFT may not use (11 atoms): 11 s on 4 vCPUs (Intel Xeon).", "r²SCAN+rVV10 single point, 2 runs (11 atoms): 11 s (3×3×3 k-mesh) and 24 s (30 k-points, spin-polarised) on 4 vCPUs (Intel Xeon).", "r²SCAN+rVV10 single point (11 atoms, 144 k-points): 7 s on 16 vCPUs (AMD EPYC).", "r²SCAN+rVV10 relaxation (11 atoms, 30 k-points, 5 steps): 8 s on 16 vCPUs (AMD EPYC).", "r²SCAN+rVV10 single point with band energies (11 atoms, 30 k-points, bands at 83 k-points): 6 s on 16 vCPUs (AMD EPYC).", "r²SCAN+rVV10 single point with band energies (11 atoms, 30 k-points, bands at 26 k-points): 22 s on 4 vCPUs (Intel Xeon).", "r²SCAN+rVV10+SOC single point with band energies (11 atoms, 3×3×3 k-mesh, bands at 11 k-points): 7 s on 16 vCPUs (AMD EPYC).", "Together these used 12 vCPU-minutes."]}}